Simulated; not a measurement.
{"material": "amorphous SiO₂/largely crystalline HfO₂ with an oxide layer of 75% Sn and 25% Ti", "family": "dipole layers between amorphous silica and largely crystalline hafnia", "design": {"dopant": "Ti", "codopant": "Sn", "share": 75}, "added_cations_1e14_per_cm2": {"Sn": 5.44, "Ti": 1.81}, "method": "Learned potentials made this structure. NEP89 quenched the two films, and PET-MAD relaxed them, and then, with every mass set to 25 u, melted the middle of the stack at 5000 K, held it at 3200 K for 4.5 ps, cooled it to 1400 K in 9 ps and then to 100 K, and relaxed it. r²SCAN at 500 eV (PAW, Γ point, dipole correction) then relaxed it for up to 12 steps, towards 0.12 eV/Å. Atoms tagged 0 stayed where the potentials put them, and those tagged 2 moved as one body. The undoped stacks' and crystalline oxides' values were calculated beforehand in the DFT code, with the same PAW files. A threshold shift is the vacuum step of a blank, which is the same stack with a layer of HfO₂, less this stack's.", "check_against_measurements": "This method missed its check: for six elements, differences between mean shifts were 0.32 V off, where 0.25 was allowed and predicting no change gives 0.44. That supports a large change's direction, and not its size. The other quantities are unchecked. No measured shift was compared for Sn. Measured with Ti alone, in other stacks: about +0.25 V for 1 nm of its oxide (Maeng et al., Applied Physics Letters 96, 082905, 2010).", "limits": "There is no silicon channel, gate metal or fixed charge, and the layer was put at the interface by hand. The potentials have no explicit long-range electrostatics. PET-MAD's energies favour large dipoles more than r²SCAN's do, so it probably exaggerates differences between layers. The slab's free faces can set its gap. The melt's height is fixed by an assumed volume for each oxide, which the added thickness mostly repeats.", "note": "This is one small glass. Its step scatters from glass to glass by 0.6 to 1.2 V, depending on the layer, so only the mean of many is a prediction. A state's shares are as the DFT code divides it among the atoms, and another division would give other shares.", "zero_of_the_shifts": "The blank only adds HfO₂ to HfO₂, which should shift nothing, yet its vacuum step lies 0.26 ± 0.05 V from that of the stack with no layer, for an unknown cause. So the zero of these shifts is unsure by about that much, and those from the blank were mostly more negative than the measured ones. This layer's mean shift is negative from the blank and positive from the stack with no layer, so the calculation doesn't show which way it moves a threshold.", "threshold_shift_of_all_cells_V": {"mean": -0.177, "standard_error": 0.064, "cells": 120, "mean_from_the_stack_with_no_layer": 0.059}, "r2SCAN": {"vacuum_step_hafnia_less_silica_eV": -2.103, "slab_gap_eV": 2.984, "highest_filled_state_shares": {"O": 0.96, "Si": 0.03, "Hf": 0.0, "Sn": 0.01, "Ti": 0.0}, "lowest_empty_state_shares": {"O": 0.37, "Si": 0.02, "Hf": 0.02, "Sn": 0.23, "Ti": 0.36}, "threshold_shift_V": -0.282, "largest_force_left_eV_per_angstrom": 0.1, "dopants": {"Sn": {"effective_coordination_number": 5.36, "oxygen_bond_angstrom": 2.045, "share_of_its_oxygens_on_Si": 0.39, "share_of_its_oxygens_on_Hf": 0.74}, "Ti": {"effective_coordination_number": 4.36, "oxygen_bond_angstrom": 1.87, "share_of_its_oxygens_on_Si": 0.25, "share_of_its_oxygens_on_Hf": 0.5}}, "Si_O_Si_bridges": 40, "oxygens_on_one_Si": 16, "O_O_bonds": 0}, "structure_from_the_learned_potentials": {"cell_angstrom": [10.5, 10.5, 29.0], "elements": "O Si Si Si O O O Si O O O Si Si O Si O Si Si Si O Si O O Si O O O Si Si O O O O O Si O O Si O O Si O O O O Si O O Si O O O O Si O Si O O O Si Si O O Si O O O O O O O O Hf O O Hf O O O O Hf O O Hf Hf O Hf O O O Hf O Hf O O O O O Hf O Hf O O O Hf O O Hf O O Hf Hf O O Hf O O O O Hf Hf O O O O Hf O Hf O O Hf O O O Hf O O O Hf O Hf O O Hf O O Sn O O Sn O O O O O Sn O O Sn O Sn Ti O Ti O O O Sn", "tags": "111000111110010001101110010110011100010110000011001010110000011100100001212122111212211222111112212121112212111121222211221111222212112222221121111111111111111111111111", "positions_angstrom": [[3.744, 5.716, 13.792], [2.614, 6.314, 12.804], [6.556, 7.166, 9.142], [1.159, 3.825, 5.938], [6.919, 7.622, 5.953], [6.469, 1.469, 6.175], [0.072, 4.203, 9.974], [0.305, 4.9, 11.472], [0.156, 1.865, 12.51], [7.033, 10.204, 10.821], [4.29, 9.713, 11.211], [8.874, 3.632, 6.263], [10.361, 4.846, 8.438], [4.832, 2.434, 12.193], [3.841, 4.795, 5.741], [1.033, 4.197, 7.524], [7.846, 0.888, 6.852], [7.249, 1.034, 9.962], [3.316, 10.298, 10.099], [4.77, 3.497, 5.342], [8.349, 6.54, 11.315], [10.091, 0.498, 10.396], [8.146, 9.205, 14.688], [8.081, 8.376, 6.837], [1.217, 0.791, 8.174], [8.444, 8.063, 11.741], [1.856, 8.238, 7.355], [0.504, 6.876, 15.091], [0.632, 10.352, 9.393], [8.982, 2.022, 6.556], [10.392, 9.069, 8.807], [9.928, 6.223, 11.299], [5.543, 7.642, 10.306], [4.149, 3.764, 9.889], [2.26, 1.358, 7.072], [3.602, 4.779, 7.34], [3.718, 9.927, 8.565], [9.43, 1.255, 11.647], [2.317, 4.683, 5.149], [8.245, 2.052, 10.825], [4.533, 2.346, 10.62], [7.567, 8.204, 8.396], [1.594, 2.268, 5.923], [10.159, 4.002, 5.311], [4.715, 6.122, 5.42], [6.066, 3.047, 6.226], [3.434, 7.392, 11.923], [5.816, 1.77, 9.854], [0.318, 7.854, 7.831], [0.245, 6.421, 8.604], [1.825, 9.758, 10.306], [8.157, 9.908, 6.296], [7.183, 0.82, 15.93], [4.162, 3.597, 8.283], [10.202, 4.289, 12.92], [4.789, 8.239, 11.612], [7.372, 3.883, 5.701], [3.384, 2.216, 7.884], [7.768, 0.681, 8.438], [3.17, 9.232, 7.188], [5.41, 7.195, 6.43], [1.876, 5.239, 11.8], [7.613, 6.184, 9.9], [8.514, 10.459, 15.735], [5.585, 6.609, 7.945], [2.811, 0.039, 6.295], [3.268, 1.381, 10.398], [9.612, 7.793, 6.71], [8.996, 4.578, 7.586], [4.389, 8.449, 6.498], [5.712, 3.369, 7.797], [1.428, 6.904, 13.755], [4.152, 10.498, 23.422], [0.809, 5.583, 16.03], [5.624, 10.499, 22.037], [2.807, 0.028, 19.486], [2.86, 8.756, 23.794], [8.145, 6.998, 21.843], [9.366, 1.314, 18.958], [9.491, 5.233, 19.614], [3.269, 3.104, 16.601], [8.148, 3.498, 21.844], [3.865, 3.17, 14.647], [4.152, 3.499, 23.425], [6.736, 5.252, 22.329], [4.161, 9.974, 17.629], [7.877, 7.623, 16.161], [5.62, 7.0, 22.035], [0.053, 1.748, 23.845], [0.053, 8.75, 23.848], [5.501, 8.625, 18.525], [6.858, 5.455, 20.169], [8.664, 3.305, 19.554], [6.534, 0.051, 18.499], [1.86, 5.234, 20.173], [2.899, 10.5, 21.837], [5.3, 8.748, 23.85], [1.665, 8.859, 20.24], [9.404, 3.498, 23.426], [4.229, 1.41, 19.96], [1.486, 5.253, 22.323], [1.552, 1.767, 20.248], [8.666, 0.496, 12.896], [7.13, 3.552, 18.315], [1.49, 1.751, 22.322], [0.368, 7.002, 22.032], [6.122, 8.773, 16.448], [6.74, 1.749, 22.33], [1.427, 7.154, 18.33], [10.208, 3.414, 18.076], [5.765, 5.22, 18.429], [0.523, 5.327, 17.997], [5.624, 3.5, 22.038], [6.928, 8.605, 20.13], [1.488, 8.751, 22.321], [0.373, 0.001, 22.032], [0.051, 5.25, 23.848], [5.298, 5.25, 23.851], [9.848, 0.938, 15.674], [5.714, 1.951, 18.831], [9.402, 7.0, 23.425], [8.15, 10.493, 21.845], [1.12, 10.273, 18.045], [9.429, 8.723, 19.516], [4.904, 0.497, 14.579], [8.177, 10.361, 19.712], [2.897, 3.501, 21.841], [9.407, 10.497, 23.424], [8.111, 5.252, 23.799], [8.113, 1.751, 23.8], [8.319, 6.911, 19.644], [2.857, 5.255, 23.794], [6.448, 3.602, 14.136], [4.603, 3.782, 19.196], [6.738, 8.75, 22.328], [2.893, 7.009, 21.839], [0.372, 3.502, 22.033], [2.861, 1.752, 23.794], [4.149, 7.001, 23.423], [5.301, 1.749, 23.851], [2.796, 7.221, 19.802], [2.296, 4.329, 17.893], [8.111, 8.749, 23.801], [10.484, 2.557, 14.351], [7.22, 1.789, 20.25], [4.757, 4.739, 16.638], [8.431, 5.006, 14.006], [2.503, 1.825, 18.028], [1.415, 2.508, 15.78], [7.464, 9.441, 12.623], [5.778, 8.411, 12.892], [9.361, 6.895, 17.595], [4.447, 6.738, 18.702], [8.8, 9.476, 17.054], [6.939, 6.076, 15.188], [0.106, 8.592, 17.781], [7.551, 5.603, 12.393], [4.951, 1.921, 16.935], [2.718, 3.338, 19.74], [9.366, 6.696, 14.744], [5.248, 5.064, 14.763], [5.438, 0.091, 16.268], [9.024, 3.55, 15.133], [5.18, 2.214, 13.913], [6.944, 6.957, 18.013], [4.08, 8.905, 19.908], [0.612, 8.292, 15.856], [0.455, 1.608, 17.537]]}, "structure_after_r2SCAN": {"cell_angstrom": [10.5, 10.5, 29.0], "elements": "O Si Si Si O O O Si O O O Si Si O Si O Si Si Si O Si O O Si O O O Si Si O O O O O Si O O Si O O Si O O O O Si O O Si O O O O Si O Si O O O Si Si O O Si O O O O O O O O Hf O O Hf O O O O Hf O O Hf Hf O Hf O O O Hf O Hf O O O O O Hf O Hf O O O Hf O O Hf O O Hf Hf O O Hf O O O O Hf Hf O O O O Hf O Hf O O Hf O O O Hf O O O Hf O Hf O O Hf O O Sn O O Sn O O O O O Sn O O Sn O Sn Ti O Ti O O O Sn", "tags": "111000111110010001101110010110011100010110000011001010110000011100100001212122111212211222111112212121112212111121222211221111222212112222221121111111111111111111111111", "positions_angstrom": [[3.512, 5.818, 13.904], [2.533, 6.386, 12.733], [6.569, 7.158, 9.12], [1.159, 3.825, 5.938], [6.919, 7.622, 5.953], [6.469, 1.469, 6.175], [0.036, 4.198, 9.961], [0.256, 4.91, 11.436], [0.205, 1.992, 12.25], [6.991, 10.293, 10.831], [4.262, 9.702, 11.205], [8.874, 3.632, 6.263], [10.361, 4.846, 8.438], [5.069, 2.392, 12.091], [3.841, 4.795, 5.741], [1.033, 4.197, 7.524], [7.846, 0.888, 6.852], [7.215, 1.079, 9.908], [3.296, 10.309, 10.096], [4.77, 3.497, 5.342], [8.344, 6.605, 11.266], [9.998, 0.505, 10.29], [8.191, 9.271, 14.562], [8.081, 8.376, 6.837], [1.217, 0.791, 8.174], [8.467, 8.15, 11.623], [1.856, 8.238, 7.355], [0.384, 6.978, 14.872], [0.616, 10.359, 9.372], [8.982, 2.022, 6.556], [10.392, 9.069, 8.807], [9.913, 6.253, 11.279], [5.586, 7.666, 10.29], [4.156, 3.763, 9.893], [2.26, 1.358, 7.072], [3.602, 4.779, 7.34], [3.718, 9.927, 8.565], [9.426, 1.357, 11.504], [2.317, 4.683, 5.149], [8.196, 2.134, 10.735], [4.552, 2.327, 10.569], [7.567, 8.204, 8.396], [1.594, 2.268, 5.923], [10.159, 4.002, 5.311], [4.715, 6.122, 5.42], [6.066, 3.047, 6.226], [3.508, 7.337, 11.876], [5.753, 1.716, 9.713], [0.318, 7.854, 7.831], [0.245, 6.421, 8.604], [1.795, 9.799, 10.323], [8.157, 9.908, 6.296], [7.097, 0.903, 15.621], [4.162, 3.597, 8.283], [10.095, 4.291, 12.846], [4.825, 8.252, 11.585], [7.372, 3.883, 5.701], [3.384, 2.216, 7.884], [7.768, 0.681, 8.438], [3.17, 9.232, 7.188], [5.41, 7.195, 6.43], [1.823, 5.252, 11.786], [7.629, 6.176, 9.862], [8.441, 10.535, 15.622], [5.585, 6.609, 7.945], [2.811, 0.039, 6.295], [3.26, 1.387, 10.447], [9.612, 7.793, 6.71], [8.996, 4.578, 7.586], [4.389, 8.449, 6.498], [5.712, 3.369, 7.797], [1.316, 7.095, 13.549], [4.121, 10.547, 23.097], [0.759, 5.689, 15.782], [5.594, 10.548, 21.712], [2.782, 0.07, 19.164], [2.829, 8.804, 23.469], [8.114, 7.046, 21.518], [9.331, 1.379, 18.674], [9.464, 5.275, 19.338], [3.217, 3.143, 16.265], [8.117, 3.547, 21.519], [3.933, 3.215, 14.346], [4.121, 3.548, 23.1], [6.706, 5.3, 22.003], [4.064, 10.0, 17.362], [7.862, 7.66, 15.937], [5.589, 7.048, 21.71], [0.022, 1.797, 23.52], [0.022, 8.799, 23.522], [5.454, 8.653, 18.255], [6.835, 5.483, 19.859], [8.624, 3.365, 19.253], [6.43, 0.126, 18.182], [1.836, 5.278, 19.843], [2.868, 10.548, 21.511], [5.269, 8.796, 23.525], [1.628, 8.901, 19.907], [9.373, 3.547, 23.1], [4.162, 1.517, 19.62], [1.455, 5.302, 21.998], [1.511, 1.832, 19.915], [8.714, 0.638, 12.827], [7.104, 3.608, 17.989], [1.459, 1.799, 21.996], [0.337, 7.051, 21.707], [6.066, 8.821, 16.187], [6.709, 1.798, 22.005], [1.407, 7.208, 18.022], [10.196, 3.464, 17.818], [5.75, 5.278, 18.083], [0.514, 5.368, 17.734], [5.593, 3.548, 21.713], [6.882, 8.676, 19.816], [1.458, 8.8, 21.995], [0.342, 0.049, 21.706], [0.02, 5.299, 23.522], [5.267, 5.299, 23.526], [9.798, 0.964, 15.568], [5.688, 2.043, 18.518], [9.371, 7.048, 23.099], [8.119, 10.542, 21.519], [1.079, 10.328, 17.778], [9.399, 8.761, 19.321], [4.83, 0.492, 14.354], [8.116, 10.402, 19.346], [2.866, 3.55, 21.516], [9.376, 10.545, 23.099], [8.08, 5.3, 23.473], [8.082, 1.8, 23.474], [8.286, 6.944, 19.372], [2.826, 5.304, 23.469], [6.504, 3.719, 14.001], [4.605, 3.877, 18.936], [6.707, 8.798, 22.003], [2.862, 7.057, 21.513], [0.341, 3.55, 21.707], [2.83, 1.801, 23.468], [4.118, 7.05, 23.098], [5.27, 1.798, 23.525], [2.775, 7.261, 19.484], [2.274, 4.36, 17.584], [8.08, 8.797, 23.476], [10.378, 2.511, 14.14], [7.188, 1.835, 19.923], [4.708, 4.744, 16.374], [8.335, 4.97, 13.916], [2.463, 1.856, 17.687], [1.373, 2.555, 15.453], [7.512, 9.514, 12.555], [5.829, 8.45, 12.852], [9.312, 6.953, 17.379], [4.416, 6.785, 18.395], [8.657, 9.597, 16.991], [6.842, 6.118, 15.089], [0.059, 8.653, 17.603], [7.494, 5.729, 12.351], [4.895, 1.97, 16.637], [2.724, 3.371, 19.418], [9.258, 6.717, 14.545], [5.184, 5.123, 14.503], [5.348, 0.084, 16.04], [9.011, 3.553, 15.048], [5.311, 2.198, 13.82], [6.905, 7.03, 17.764], [4.045, 8.951, 19.628], [0.378, 8.4, 15.64], [0.426, 1.663, 17.291]]}, "run_times": ["melt and quench of 2 cells with the learned potential PET-MAD, 64 runs (168 atoms): 2,033 to 5,583 s each on 4 vCPUs (AMD EPYC, Intel Xeon).", "r²SCAN relaxation, 127 runs (168 atoms): 109 to 1,089 s each on 16 vCPUs (AMD EPYC, Intel Xeon).", "HSE06 single point, 3 runs (168 atoms): 490 to 1,494 s each on 16 vCPUs (AMD EPYC, Intel Xeon)."]}